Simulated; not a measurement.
{"fragment": "Ti", "formula": "Ti", "face": "TiN(100)", "about": "Part of a network of reactions for the thermal atomic layer deposition of TiN on itself. The slab was cut from the crystal at rev-vdW-DF2's lattice (a = 4.230 Å), and is 6.4 Å thick, with its lowest 50% of atoms held and N and Ti outermost. In rev-vdW-DF2 it had the lowest surface energy of 6 endings with the film's own formula, of 6 low-index faces that aren't polar, each in its smallest cell. In rev-vdW-DF2's tests of this slab with Cl, CO and an adatom, a finer k-mesh than the energies' moved an energy of adsorption by up to 0.03 eV (1.4%), a wider cell (where the site was the same) by 0.010 eV (0.5%), and more held layers by 0.12 eV (6.2%), where the percentages are of those energies' mean size. Its low work function can bring the program's warning of density in the vacuum, but 7.5 Å more vacuum moved the energies of NH₃, NH₂ and Br by under 0.001 eV (0.1% of their binding). Vibrations are taken on a rigid slab, so by the reduced mass the stretch of a bond to one of its N, other than H's, can be a quarter or more too low.", "method": "Plane-wave PAW DFT. rev-vdW-DF2 made the structures and vibrations, from starts that learned potentials proposed, and r²SCAN+rVV10, optB88-vdW and RPBE are single points on those structures. optB88-vdW is close kin to rev-vdW-DF2, so their agreement shows little, and RPBE has no dispersion, so it binds large fragments too weakly. A star marks what is adsorbed. Each fragment is alone in its cell on a clean face, where a film that grows is crowded and rough. Energies are electronic, with no zero-point energy unless they say so. The slab is Ti48N48, with its lowest 48 atoms held, in a cell of 1.07 nm² by 22.5 Å, with a dipole correction. Its k-mesh is 2×2 shifted for structures and 3×3 for energies, which are extrapolated from a Gaussian smearing of 0.2 eV. Each energy had a search for lower electronic states. rev-vdW-DF2's also tested for a magnet, and the other methods have spin only where it found one. Free molecules and solids were relaxed in rev-vdW-DF2 too, in cells and meshes of their own, and each method has one cutoff for them and the slab. Atoms count as bonded within 1.22 times the sum of their covalent radii plus 0.1 Å, and hollows of different stacking aren't told apart. Wavenumbers are with the slab held still, so by the reduced mass the stretch of a bond to one of its atoms is too low, by up to about half where that atom is much the lighter.", "search": "The learned potential PET-MAD relaxed 32 starts, which were made by docking it at random sites. Another learned potential relaxed 48 more starts. DFT relaxed 2 of the proposed structures.", "known_errors": ["Against 9 binding energies of H, O and small molecules on Ru, Rh and Ir, derived from measurements, the mean absolute error was 0.33 eV (29% of the mean size) in rev-vdW-DF2, 0.49 (43%) in r²SCAN+rVV10, 0.33 (29%) in optB88-vdW and 0.29 (25%) in RPBE. In rev-vdW-DF2, all of them were too strong. RPBE's error is mostly that of NH₃ and two alkanes, which it binds too weakly or not at all. In rev-vdW-DF2, 7 differences between them of over 0.2 eV (0.61 on average) were 25% off, and 100% had the right sign. So rev-vdW-DF2 missed our pass mark (0.2 eV and 25%, with differences under 50% off and 85% right in sign). Trends between faces are barely tested. No measured case had a halogen, a precursor or a large ligand, or was on Mo or a compound.", "A random 75 early fragments were searched again, about three times as hard and from another seed. In rev-vdW-DF2 that found a state over 0.1 eV lower (3% of a mean formation energy) in 6 of them, by at most 0.8 eV. The larger ones among them had had about 50 to 65 starts on PET-MAD, where later ones have 112."], "formation_energy_eV": {"reaction": "Ti(solid) → Ti*", "rev-vdW-DF2": 2.1, "r²SCAN+rVV10": 2.35, "optB88-vdW": 2.06, "RPBE": 2.4, "range": "0.34 eV, 15% of their mean size (0.29 eV without RPBE)", "signs": "agree"}, "in_rev-vdW-DF2": {"bonded": "Ti to 2 N and 2 Ti", "bonds_to_the_slab_Å": {"Ti1–N(s)": [2.02, 2.02], "Ti1–Ti(s)": [2.44, 2.44]}, "bader_charge_e": 0.73, "work_function_eV": {"clean": 3.17, "with_it": 3.04}, "d_band_centre_of_the_bonded_atoms_when_clean_eV": 0.79, "largest_move_of_a_slab_atom_Å": 0.21, "wavenumbers_cm-1": "159 200 306", "poses_and_their_eV_above_it_on_the_structures_mesh": [["Ti to 2 N and 2 Ti", 0.0], ["Ti to 1 N and 4 Ti", 0.04]], "structure_Å": "Ti1 0.00 0.00 1.60; Ti(s) -1.42 0.95 -0.15; Ti(s) 1.42 -0.95 -0.15; N(s) -0.78 -1.17 0.15; N(s) 0.78 1.17 0.15"}, "run_times": ["a search for a fragment's poses with the learned potential PET-MAD (97 atoms): 47 s on 16 vCPUs (Intel Xeon).", "relaxations with a learned potential, and not DFT (97 atoms): 4 s on one shared H100.", "rev-vdW-DF2 relaxation of a slab, 3 runs (96 to 97 atoms): 72 to 214 s each on 16 vCPUs (AMD EPYC, Intel Xeon).", "rev-vdW-DF2 single point on a slab, with a search for lower electronic states, 4 runs (96 to 97 atoms): 50 to 378 s each on 16 vCPUs (AMD EPYC, Intel Xeon).", "r²SCAN+rVV10 single point on a slab, with a search for lower electronic states, 2 runs (96 to 97 atoms): 131 to 219 s each on 16 vCPUs (AMD EPYC).", "optB88-vdW single point on a slab, with a search for lower electronic states, 2 runs (96 to 97 atoms): 55 to 105 s each on 16 vCPUs (AMD EPYC, Intel Xeon).", "RPBE single point on a slab, with a search for lower electronic states, 2 runs (96 to 97 atoms): 47 to 58 s each on 16 vCPUs (Intel Xeon).", "rev-vdW-DF2 force constants of an adsorbate by finite differences in the DFT code (97 atoms): 156 s on 16 vCPUs (Intel Xeon)."]}